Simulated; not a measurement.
{"formula": "KScNpCl6", "space_group": "C2/c", "property": "relaxed structure and formation energy", "method": {"name": "r²SCAN+U (U = 1 eV on Np)", "program": "dft", "known_error": "On 18 oxides and halides of Np and Pu in our tests, each left out of the fit of its elements' energies, it missed measured formation enthalpies by 0.04 eV per atom on average, but, partly against estimated enthalpies, it put some halides 0.05 to 0.27 too low."}, "notes": ["A learned potential took the relaxation's first steps, and DFT finished it. No distortion of lower symmetry was looked for, except any that an order of spins or orbitals brings, so the crystal may be unstable against one.", "The values with spin–orbit coupling rest on a further run, with no atom moved and the spins started along c. All the others leave it out.", "The hull is built from a list of measured and predicted phases of these elements, in the same method. Most of those were relaxed by a learned potential and then loosely by DFT, which in a few left the potential's cell as it was.", "The energies of the metals with a U, and of O₂, F₂ and Cl₂, each have a shift that is fitted to measured formation enthalpies.", "In our tests on halides, partly against estimated enthalpies, the method favoured trivalent Np too much, by up to 0.25 eV per atom, which bears on the energy above the hull.", "A label such as Cl1 counts that element's sites, in the structure's order.", "The formation energy is relative to bcc K, hcp Sc (ferromagnetic in r²SCAN, unlike the real metal; the moments lower that metal by about 40 meV per Sc atom), Np's fitted energy and Cl₂'s fitted energy.", "Our list of phases has no other structure of this formula, so none was compared.", "The moments on neptunium are the spins alone, without the orbital moment, which opposes the spin and is usually as large or larger. The real moments on neptunium, and their order, may be quite different, or they may vanish.", "Neptunium has no stable isotope, so this crystal is radioactive.", "The formation energy isn't corrected for spin–orbit coupling.", "r²SCAN+U can choose the wrong magnetic order, or give one to a crystal that really has none."], "caution": "Some of these results are doubtful; see the notes after them.", "structure": {"cell": {"a": 7.019, "b": 11.507, "c": 13.951, "beta": 91.16}, "sites": [["K", "4a", 0, 0, 0], ["Sc", "4e", 0, 0.3437, 0.25], ["Np", "4e", 0, 0.6547, 0.25], ["Cl", "8f", 0.1447, 0.4872, 0.1316], ["Cl", "8f", 0.1629, 0.1822, 0.1459], ["Cl", "8f", 0.1993, 0.1748, 0.6442]], "relaxed_in": "r²SCAN+U (U = 1 eV on Np)", "before_relaxation": {"source": "a calculated one from the Alexandria database", "space_group": "P-31c", "cell": {"a": 6.889, "c": 14.029}, "sites": [["K", "2b", 0, 0, 0], ["Sc", "2c", "1/3", "2/3", 0.25], ["Np", "2d", "2/3", "1/3", 0.25], ["Cl", "12i", 0.0245, 0.3729, 0.1427]]}}, "values": {"formation_energy_eV_per_atom": -2.292, "energy_above_hull_meV_per_atom": 51, "band_gap_eV": 0.65, "gap_is_direct": false, "least_direct_gap_eV": 0.75, "density_g_per_cm3": 3.15, "volume_Å3_per_atom": 31.29, "magnetic_order": "ferromagnetic", "kind_of_order_is_decided_in_this_method": false, "net_moment_μB_per_formula_unit": 5.0, "band_gap_with_spin_orbit_eV": 0.68, "dimensions_of_bonding": 3, "is_polar": false, "nearest_neighbours_Å": {"Sc–Cl": 2.56, "Np–Cl": 2.75, "K–Cl": 3.12}, "neighbours": {"K": "6 Cl (2 at 3.12, 2 at 3.13 and 2 at 3.15 Å) [KCl₆ octahedron, angles 82 to 98°]", "Sc": "6 Cl (4 at 2.56 and 2 at 2.63 Å) and 1 Np at 3.58 Å [ScCl₆ octahedron, angles 84 to 100°]", "Np": "6 Cl (2 at 2.75, 2 at 2.77 and 2 at 2.84 Å) and 1 Sc at 3.58 Å [NpCl₆ octahedron, angles 77 to 95°]", "Cl1": "1 Sc at 2.56 Å, 1 Np at 2.75 Å and 1 K at 3.13 Å", "Cl2": "1 Sc at 2.63 Å, 1 Np at 2.77 Å and 1 K at 3.12 Å", "Cl3": "1 Sc at 2.56 Å, 1 Np at 2.84 Å and 1 K at 3.15 Å"}, "lowest_mixture_of_other_formulas": [{"formula": "NpCl3", "space_group": "P6_3/m", "share_of_atoms": 0.444, "formation_energy_eV_per_atom": -2.461, "structure_is_from": "the Materials Project"}, {"formula": "K3ScCl6", "space_group": "P2_1/c", "share_of_atoms": 0.37, "formation_energy_eV_per_atom": -2.363, "structure_is_from": "the Materials Project"}, {"formula": "Sc2Cl3", "space_group": "Pbam", "share_of_atoms": 0.185, "formation_energy_eV_per_atom": -2.022, "structure_is_from": "our own calculations"}], "energy_above_that_mixture_meV_per_atom": 51}, "notes_on_the_results": {"notes": ["The crystal's relaxation began in space group P-31c with 18 atoms in the primitive cell, and didn't keep that symmetry.", "Through its 6 Cl, Sc shares edges with 3 Np. Through its 6 Cl, Np shares edges with 3 Sc. That count leaves out K.", "The magnetic order is undecided, since the lowest states are too close to rank with confidence.", "Occupations of the f shells' natural orbitals, out of 1 for each spin, with U = 1 eV on Np: Np, majority 1.00 × 2, 0.99 × 2, 0.14, 0.04, 0.01 and minority 0.03 × 2, 0.02, 0.01 × 3, 0.00. These 5f orbitals are found without spin–orbit coupling, which would mix them, so the real states are combinations of them.", "The electrons with a U may settle in several states, and this is the lowest that a search found in this cell. The orbitals with a U have less symmetry than the starting structure, and the atoms were free to follow. An order of f orbitals can distort a crystal far more here than it really does.", "The band gap is indirect, from Γ to a point near k = (0.51, 0, 0.4). Both edges of the gap belong to the majority spin. The least direct gap within one spin lies at a point near k = (0.32, 0, 0.46). Here k is in the reciprocal axes of the conventional cell.", "The crystal has moments on Sc, which has no U, and in our tests on such compounds the gap in r²SCAN+U was typically a third of HSE06's."]}, "run_times": {"relaxation_and_ground_state": ["The learned potential PET-OMat, first guess at the structure, which DFT may not use (18 atoms): 8 s on 4 vCPUs (AMD EPYC).", "r²SCAN+U single point, 11 runs (18 atoms, spin-polarised): from 37 s (8 k-points, light settings) to 5.9 min (16 k-points) on 4 vCPUs (Intel Xeon), summing to 22 min.", "r²SCAN+U single point, 23 runs (spin-polarised): from 17 s (18 atoms, 36 k-points, light settings) to 6.9 min (36 atoms, 18 k-points, light settings) on 16 vCPUs (Intel Xeon), summing to 36 min.", "r²SCAN+U search for the lowest filling of the orbitals, 3 runs (18 atoms, spin-polarised, light settings): from 60 s to 7.5 min (both of those: 9 k-points) on 4 vCPUs, summing to 16 min.", "r²SCAN+U relaxation, 2 runs (18 atoms, spin-polarised): 3.9 min (48 k-points, 6 steps) and 14 min (40 k-points, 11 steps) on 16 vCPUs (Intel Xeon).", "r²SCAN+U single point with band energies, 4 runs (18 atoms, spin-polarised): from 58 s (24 k-points, bands at 16 k-points) to 2.1 min (64 k-points, bands at 72 k-points) on 16 vCPUs, summing to 5.7 min.", "r²SCAN+U+SOC single point with band energies (18 atoms, 24 k-points, bands at 16 k-points): 5.1 min on 16 vCPUs (Intel Xeon).", "Together these used 20 vCPU-hours."]}}